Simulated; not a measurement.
{"title": "On fluorinated monoclinic HfO₂(-111), with 18.3 F per nm², one Hf atom takes 2 NMe₃", "sort": "ligand addition", "process": "A model of a step in thermal atomic layer etching. Materials and reagents are varied systematically, so this pair needn't be a known or workable etch.", "surface": "fluorinated monoclinic HfO₂(-111), with 18.3 F per nm². The reacting atom is one of the top Hf atoms, chosen for its bonds to F. As prepared it has 5 F and 3 O as neighbours, of which 1 F is terminal. But the starting surface here is a rebuilt form that a search found, 1.19 eV below the prepared one in r²SCAN+rVV10, in which the Hf atom has already come out onto the surface, 6.3 Å from its site, and has 6 F as neighbours. An O and an F have also traded sites 8 Å from that atom, which gives 0.2 eV of that gain.", "notation": "Each energy is that of its equation's right side less the left, so it's negative where energy is released. What isn't in square brackets is a gas. NMe₃ is trimethylamine.", "series": [{"series": "On fluorides and fluorinated surfaces, a metal atom takes 2 NMe₃", "what_changes": "the surface", "here": "fluorinated monoclinic HfO₂(-111), with 18.3 F per nm²"}, {"series": "On fluorinated monoclinic HfO₂(-111), with 18.3 F per nm², one Hf atom takes 2 of a neutral base", "what_changes": "the ligand", "here": "NMe₃"}, {"series": "On fluorinated monoclinic HfO₂(-111), with 18.3 F per nm², one Hf atom takes one NMe₃ after another", "what_changes": "their number", "here": 2}], "method": {"slab": "The slab was cut from the bulk crystal, with 3 trilayers, of which the lowest is held. Some of the top layer's O were each exchanged for two F, at places that were sought with the learned potential PET-MAD and ranked in r²SCAN+rVV10. That layer is an oxyfluoride, with about a quarter of the F below the surface. Its back has the same ending, which is held too. For this record DFT relaxed all but the 48 held atoms of the slab's 132 (Hf₃₆O₄₈F₄₈), in a periodic cell of 11.87 by 12.09 Å at 114° (1.31 nm²) that is 30 Å high.", "dft": "Plane-wave PAW DFT in our DFT code, with a cutoff of 570 eV (around which the plane waves fade out), the Γ point alone, Gaussian smearing of 0.02 eV and a dipole correction. Each gas is one molecule in a box, at the same cutoff. Structures were converged on r²SCAN+rVV10's own forces, to 0.03 eV/Å unless a doubt says otherwise, by our optimiser, in which a learned potential only chooses the next point. Each energy is then a single point with a search for lower electronic states, magnetic ones included. The values in HSE06-D3(BJ), rev-vdW-DF2, RPBE and ωB97M-V are such single points on r²SCAN+rVV10's structures, and not those methods' own minima or saddles. RPBE has no dispersion term, so can put a state that dispersion binds, as it does a large adsorbed molecule, far too high.", "search": "Each changed surface was searched with the potential PET-MAD-S 1.6, learned from r²SCAN without spin, with D3(BJ) added, in 528 to 864 relaxations from random starts, short hot dynamics, ligands placed anew and hops of anions. Only forms in which every ligand is whole and bonded to the reacting atom, and no other metal atom has moved by over 1.6 Å, were counted. Those counts include a deeper search, from new starts and with more moves of anions, for the starting surface, the surface with 1 NMe₃ on its Hf atom, the surface with 2 NMe₃ on its Hf atom and the surface without its Hf atom and 4 F. The prepared surface stays the start unless DFT puts another form over 0.1 eV lower. A further search began from a form of the state before that DFT had relaxed. More starts were then made from these states' forms and their relatives' (with other ligands, or more or fewer, on this slab or a like one), and most were first relaxed and ranked with a second learned potential. Such a start led DFT to the given form of [the starting surface] and [the surface without its Hf atom and 4 F]. This record's counts and times leave out that ranking, and the starts that weren't kept. Molecules' shapes and spins were searched with the learned potential OrbMol-v2. DFT relaxed the lowest one or few of each, and its own lowest is given. A lower form may exist."}, "known_errors": ["This sort of step hasn't been checked against measurements on surfaces.", "A search with twice the effort and another seed led DFT to a form of one of the changed surfaces over 0.1 eV lower in 11 of 46 repeated cases (by up to 1.33 eV). Those repeats were made without any deeper search. On halides, slabs with 1.5 to 2.1 times the atoms changed 12 cases' energies by 0.076 eV on average (2.1% of their mean size), and by at most 0.22. VASP, on the same structures and where it found the same total moments, changed 26 cases' energies by 0.035 eV on average (1.3% of their mean size), and by at most 0.18. A finer k-mesh changed 24 cases' energies by 0.007 eV on average (0.2% of their mean size), and by at most 0.08.", "With two or more ligands on the atom, one search alone can miss a far lower form. ", "Molecules and crystals passed our check of the changes between like cases, against measured or tabulated enthalpies, which include the vibrations that these energies lack. r²SCAN+rVV10's mean errors, with their shares of the enthalpies' mean size, were 0.17 eV (5%) for 19 sublimations of halides, 0.10 eV (9%) for 13 gaseous dimers and adducts, 0.31 eV (33%) for 9 gas reactions that each exchange two to four F for Cl (half of it from InF₃ alone) and 0.33 eV (35%) for 4 reactions that form gaseous acetylacetonates. In the first two groups its values mostly lie above the enthalpies. On r²SCAN+rVV10's structures the four shares were 4, 8, 50 and 52% in HSE06-D3(BJ); 11, 10, 39 and 46% in rev-vdW-DF2; 43, 42, 41 and 53% in RPBE; 4, 5, 35 and 24% in ωB97M-V.", "Energies are electronic ones, extrapolated to no smearing, with no zero-point, thermal or entropy terms and no spin–orbit coupling. They hold for this slab and coverage, and the slab's size wasn't varied for this case.", "These are differences between minima. No barrier was calculated, nor any decomposition of the ligands, and each gas is the one written molecule, though some would condense or form larger ones."], "doubts": ["Some of these results are doubtful; see the notes after them."], "values": [{"quantity": "energy to take up the last ligand", "definition": "[the surface with 1 NMe₃ on its Hf atom] + NMe₃ → [the surface with 2 NMe₃ on its Hf atom]", "eV": {"r²SCAN+rVV10": -1.4, "HSE06-D3(BJ)": -1.27, "rev-vdW-DF2": -1.12, "RPBE": 0.03, "ωB97M-V": -1.36}, "agreement": "The 4 methods with dispersion agree on the sign, and span 0.28 eV, or 20% of r²SCAN+rVV10's value."}, {"quantity": "energy for the atom to leave with its ligands", "definition": "[the surface with 2 NMe₃ on its Hf atom] → [the surface without its Hf atom and 4 F] + HfF₄(NMe₃)₂", "eV": {"r²SCAN+rVV10": 3.63, "HSE06-D3(BJ)": 3.43, "rev-vdW-DF2": 2.73, "RPBE": 0.08, "ωB97M-V": 3.71}, "agreement": "The 4 methods with dispersion agree on the sign, and span 0.98 eV, or 27% of r²SCAN+rVV10's value. RPBE, without dispersion, has the same sign as r²SCAN+rVV10."}, {"quantity": "energy for the atom to leave as its plain halide", "definition": "[the starting surface] → [the surface without its Hf atom and 4 F] + HfF₄", "eV": {"r²SCAN+rVV10": 2.78, "HSE06-D3(BJ)": 2.59, "rev-vdW-DF2": 2.19, "RPBE": 1.03, "ωB97M-V": 2.87}, "agreement": "The 4 methods with dispersion agree on the sign, and span 0.68 eV, or 24% of r²SCAN+rVV10's value. RPBE, without dispersion, has the same sign as r²SCAN+rVV10."}, {"quantity": "energy of the whole removal from this site", "definition": "[the starting surface] + 2 NMe₃ → [the surface without its Hf atom and 4 F] + HfF₄(NMe₃)₂", "eV": {"r²SCAN+rVV10": 0.46, "HSE06-D3(BJ)": 0.57, "rev-vdW-DF2": 0.25, "RPBE": 0.17, "ωB97M-V": 0.56}, "agreement": "The 4 methods with dispersion agree on the sign, and span 0.32 eV, or 70% of r²SCAN+rVV10's value. RPBE, without dispersion, has the same sign as r²SCAN+rVV10."}], "notes": ["With 1 NMe₃, 1 of the surface's own O has changed site. That state's energy includes this, on which the methods can differ much.", "With 2 NMe₃, 1 of the surface's own O has changed site. That state's energy includes this, on which the methods can differ much."], "states": {"about": "All of these are r²SCAN+rVV10's, unless a key names another method. An atom's number is its place in the cell, and a bonded neighbour is any atom within about 1.3 times the sum of the covalent radii. A slab's gap and edges are those of the whole thin slab at its k-points, surface states and underside included, so they aren't the material's own. Where a molecule has no bound empty level, its LUMO is a state of its box. The dipole is the whole cell's, and is positive where its positive end is on top. Numbers differ from state to state. Positions are those of the reacting atom, its ligands and their bonded neighbours, or of the atoms around a vacancy, with the vacuum along +z.", "each": [{"state": "the starting surface", "formula": "Hf₃₆O₄₈F₄₈", "other_starts_relaxed_by_dft_lie_higher_by_eV": [0.22, 0.35, 0.62, 0.67, 0.68, 0.76, 0.77, 0.9, 1.19], "bonded_neighbours_Å": {"Hf112": "F127 1.88, F131 1.89, F95 1.89, F125 2.19, F130 2.20, F128 2.22"}, "bonds_that_tie_it_to_the_surface_Å": {"Hf112": [2.19, 2.2, 2.22]}, "bader_charges_e": {"Hf112": 2.85}, "gap_eV": {"r²SCAN+rVV10": 5.09, "HSE06-D3(BJ)": 6.27}, "band_edges_from_the_vacuum_eV": {"r²SCAN+rVV10": {"highest_filled": -9.91, "lowest_empty": -4.83}, "HSE06-D3(BJ)": {"highest_filled": -10.78, "lowest_empty": -4.51}}, "dipole_e_Å": -0.24, "positions_Å": "F95 0.26 -3.77 18.75; Hf112 -0.50 -2.18 18.07; F125 -1.22 -0.74 16.59; F127 -1.98 -1.86 19.19; F128 0.85 -2.43 16.33; F130 -1.84 -3.41 16.84; F131 0.70 -0.86 18.68"}, {"state": "the surface with 1 NMe₃ on its Hf atom", "formula": "Hf₃₆C₃H₉NO₄₈F₄₈", "other_starts_relaxed_by_dft_lie_higher_by_eV": [0.31, 0.32, 0.74, 1.04, 1.74, 1.74, 1.78, 1.8], "bonded_neighbours_Å": {"Hf112": "F116 1.89, F122 1.89, F130 2.06, F121 2.11, F117 2.13, N133 2.29"}, "bonds_that_tie_it_to_the_surface_Å": {"Hf112": [2.06, 2.11, 2.13]}, "ligands'_bonds_to_metal_atoms_Å": ["NMe₃: N133–Hf112 2.29"], "rise_from_its_starting_place_Å": -0.11, "bader_charges_e": {"Hf112": 2.84, "N133": -1.14, "sum over the ligands": 0.17}, "gap_eV": {"r²SCAN+rVV10": 5.08, "HSE06-D3(BJ)": 6.27}, "dipole_e_Å": 1.22}, {"state": "the surface with 2 NMe₃ on its Hf atom", "formula": "Hf₃₆C₆H₁₈N₂O₄₈F₄₈", "other_starts_relaxed_by_dft_lie_higher_by_eV": [0.03, 0.08, 0.09, 0.1, 2.33, 2.5, 2.64, 2.64], "bonded_neighbours_Å": {"Hf112": "F116 1.91, F122 1.92, F121 2.12, F130 2.13, F117 2.18, N146 2.36, N133 2.41"}, "bonds_that_tie_it_to_the_surface_Å": {"Hf112": [2.12, 2.13, 2.18]}, "ligands'_bonds_to_metal_atoms_Å": ["NMe₃: N133–Hf112 2.41", "NMe₃: N146–Hf112 2.36"], "rise_from_its_starting_place_Å": -0.02, "bader_charges_e": {"Hf112": 2.8, "N133": -1.09, "N146": -1.1, "sum over the ligands": 0.32}, "gap_eV": {"r²SCAN+rVV10": 4.52, "HSE06-D3(BJ)": 5.56}, "band_edges_from_the_vacuum_eV": {"r²SCAN+rVV10": {"highest_filled": -7.13, "lowest_empty": -2.61}, "HSE06-D3(BJ)": {"highest_filled": -7.85, "lowest_empty": -2.29}}, "dipole_e_Å": 1.4, "positions_Å": "Hf112 -0.42 -2.00 18.05; F116 0.14 -0.37 18.86; F117 -1.08 -0.66 16.47; F121 0.83 -2.41 16.38; F122 -0.90 -3.35 19.33; F130 -1.69 -3.22 16.85; N133 -2.51 -1.20 18.94; C134 -2.98 0.07 18.35; C135 -2.27 -0.97 20.38; C136 -3.59 -2.20 18.81; H137 -2.17 0.80 18.34; H138 -3.82 0.46 18.93; H139 -3.34 -0.10 17.34; H140 -1.93 -1.89 20.85; H141 -1.51 -0.19 20.51; H142 -3.20 -0.65 20.86; H143 -4.49 -1.84 19.33; H144 -3.27 -3.15 19.24; H145 -3.84 -2.35 17.76; N146 1.63 -2.67 19.01; C147 1.57 -2.46 20.47; C148 2.78 -1.89 18.49; C149 1.87 -4.11 18.74; H150 1.43 -1.40 20.67; H151 2.51 -2.79 20.93; H152 0.75 -3.03 20.89; H153 3.68 -2.14 19.06; H154 2.58 -0.83 18.57; H155 2.96 -2.15 17.45; H156 2.84 -4.41 19.14; H157 1.88 -4.29 17.67; H158 1.08 -4.70 19.20"}, {"state": "NMe₃", "formula": "C₃H₉N", "bader_charges_e": {"N1": -1.03}}, {"state": "the surface without its Hf atom and 4 F", "formula": "Hf₃₅O₄₈F₄₄", "other_starts_relaxed_by_dft_lie_higher_by_eV": [0.29, 0.32, 0.35, 0.35, 0.69, 0.93, 1.0, 1.0, 1.02, 1.18], "bonded_neighbours_Å": {"F124": "Hf105 1.89", "F126": "Hf111 1.89", "F121": "Hf103 1.89", "Hf105": "F124 1.89, F100 2.22, O93 2.11, O110 2.14, O88 2.18, O86 2.21, O80 2.23", "F123": "Hf106 1.90", "Hf112": "F127 1.87, F116 2.10, F99 2.22, F113 2.43, O85 2.05, O110 2.12, O88 2.14", "Hf106": "F123 1.90, F119 2.18, O89 2.10, O108 2.12, O85 2.14, O91 2.23, O79 2.27"}, "gap_eV": {"r²SCAN+rVV10": 5.04, "HSE06-D3(BJ)": 6.23}, "dipole_e_Å": -0.01, "positions_Å": "Hf105 -3.50 9.35 14.50; Hf106 2.61 13.06 14.53; Hf112 -0.61 10.79 15.18; F121 -6.46 10.78 16.63; F123 2.82 12.85 16.41; F124 -3.72 9.42 16.38; F126 -7.11 7.24 16.94"}, {"state": "HfF₄(NMe₃)₂", "formula": "HfC₆H₁₈N₂F₄", "other_starts_relaxed_by_dft_lie_higher_by_eV": [0.23], "bonded_neighbours_Å": {"Hf1": "F2 1.93, F3 1.93, F5 1.94, F4 1.94, N19 2.46, N6 2.46"}, "bader_charges_e": {"Hf1": 2.78, "F2": -0.73, "F3": -0.73, "F4": -0.74, "F5": -0.74, "N6": -1.08, "N19": -1.08}, "homo_lumo_gap_eV": {"r²SCAN+rVV10": 6.55, "HSE06-D3(BJ)": 7.07}, "positions_Å": "Hf1 10.10 8.01 10.00; F2 9.17 7.03 11.38; F3 11.22 6.45 9.74; F4 11.18 9.35 10.88; F5 8.91 8.11 8.47; N6 11.63 8.70 8.20; C7 11.32 10.08 7.79; C8 13.02 8.64 8.68; C9 11.48 7.80 7.04; H10 11.44 10.74 8.65; H11 10.29 10.12 7.43; H12 11.99 10.41 6.99; H13 13.14 9.31 9.53; H14 13.71 8.93 7.88; H15 13.24 7.62 8.99; H16 11.70 6.78 7.36; H17 12.17 8.09 6.24; H18 10.46 7.85 6.68; N19 8.40 9.61 10.78; C20 7.05 9.05 10.58; C21 8.59 9.89 12.21; C22 8.52 10.86 10.02; H23 6.98 8.11 11.13; H24 6.90 8.85 9.52; H25 6.29 9.75 10.93; H26 7.83 10.59 12.57; H27 9.58 10.32 12.36; H28 8.52 8.96 12.76; H29 7.77 11.59 10.35; H30 8.37 10.66 8.96; H31 9.51 11.28 10.17"}, {"state": "HfF₄", "formula": "HfF₄", "bonded_neighbours_Å": {"Hf1": "F5 1.89, F2 1.89, F4 1.89, F3 1.89"}, "bader_charges_e": {"Hf1": 2.78, "F5": -0.69}}]}, "notes_on_the_results": {"doubts": ["In the surface with 2 NMe₃ on its Hf atom, 4 atoms that lay over 6 Å from the site have moved by over 0.9 Å, so its energy includes a wider rearrangement, and may depend on the cell."]}, "run_times": ["r²SCAN+rVV10 relaxation in our DFT code, with the learned potential PET-MAD choosing the steps, 44 runs (127 to 158 atoms): 49 to 404 s each on 16 vCPUs (AMD EPYC, AMD EPYC 9755, Intel Xeon).", "r²SCAN+rVV10 single point in our DFT code, with a search for lower electronic states, 44 runs (127 to 158 atoms): 107 to 559 s each on 16 vCPUs (AMD EPYC, AMD EPYC 9755, Intel Xeon, Intel Xeon 6975P-C).", "search for low forms with the learned potential PET-MAD and D3(BJ), 12 runs (127 to 158 atoms): 700 to 7,821 s each on 16 vCPUs (AMD EPYC, Intel Xeon).", "search for low forms with the learned potential PET-MAD and D3(BJ), 2 runs (132 atoms): 2,645 to 3,143 s each on 32 vCPUs (AMD EPYC).", "rev-vdW-DF2 single point in our DFT code, with a search for lower electronic states, 5 runs (127 to 158 atoms): 66 to 145 s each on 16 vCPUs (AMD EPYC, AMD EPYC 9755, Intel Xeon).", "RPBE single point in our DFT code, with a search for lower electronic states, 5 runs (127 to 158 atoms): 51 to 153 s each on 16 vCPUs (AMD EPYC, AMD EPYC 9755, Intel Xeon).", "HSE06-D3(BJ) single point in our DFT code, with a search for lower electronic states, 5 runs (127 to 158 atoms): 23 to 27 s each on one H100.", "ωB97M-V single point in our DFT code, with a search for lower electronic states, 5 runs (127 to 158 atoms): 56 to 81 s each on one H100.", "search for a molecule's low forms with the learned potential OrbMol-v2, 3 runs (5 to 31 atoms): 15 to 133 s each on 8 vCPUs (AMD EPYC, Intel Xeon).", "r²SCAN+rVV10 relaxation of a molecule in our DFT code, with the learned potential OrbMol-v2 choosing the steps, 4 runs (5 to 31 atoms): 21 to 85 s each on 16 vCPUs (AMD EPYC, Intel Xeon).", "r²SCAN+rVV10 single point of a molecule in our DFT code, with a search for lower electronic states, 2 runs (5 to 13 atoms): 40 to 57 s each on 8 vCPUs (AMD EPYC).", "rev-vdW-DF2 single point of a molecule in our DFT code, with a search for lower electronic states, 2 runs (5 to 13 atoms): 22 s each on 8 vCPUs (AMD EPYC).", "RPBE single point of a molecule in our DFT code, with a search for lower electronic states, 2 runs (5 to 13 atoms): 11 s each on 8 vCPUs (AMD EPYC).", "HSE06-D3(BJ) single point of a molecule in our DFT code, with a search for lower electronic states (13 atoms): 30 s on 8 vCPUs (AMD EPYC).", "ωB97M-V single point of a molecule in our DFT code, with a search for lower electronic states (13 atoms): 89 s on 8 vCPUs (AMD EPYC).", "r²SCAN+rVV10 single point of a molecule in our DFT code, with a search for lower electronic states, 2 runs (31 atoms): 79 to 184 s each on 16 vCPUs (AMD EPYC, Intel Xeon).", "rev-vdW-DF2 single point of a molecule in our DFT code, with a search for lower electronic states (31 atoms): 64 s on 16 vCPUs (AMD EPYC).", "RPBE single point of a molecule in our DFT code, with a search for lower electronic states (31 atoms): 48 s on 16 vCPUs (AMD EPYC).", "HSE06-D3(BJ) single point of a molecule in our DFT code, with a search for lower electronic states (31 atoms): 111 s on 16 vCPUs (AMD EPYC).", "ωB97M-V single point of a molecule in our DFT code, with a search for lower electronic states (31 atoms): 385 s on 16 vCPUs (Intel Xeon 6975P-C).", "HSE06-D3(BJ) single point of a molecule in our DFT code, with a search for lower electronic states (5 atoms): 11 s on one H200.", "ωB97M-V single point of a molecule in our DFT code, with a search for lower electronic states (5 atoms): 17 s on one H100."]}